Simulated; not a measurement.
{"formula": "Ba2ScTaO6", "space_group": "Fm-3m", "property": "point defect", "of": {"defect": "N on O's site"}, "method": {"name": "HSE06 supercell at one k-point, with the atoms held where r²SCAN left them after a search in PBEsol, and corrected for its size", "program": "VASP 6.6.1, with our DFT code for the band gap and the permittivities, and pydefect 0.10.1 for the correction"}, "notes": ["Charges from +1 to −1 were calculated, in a supercell of 60 atoms whose images lie 10.1 Å apart. There, at one mean-value k-point, away from Γ, VASP relaxed ten defect structures with PBEsol, and then, with r²SCAN, the best at each charge that the defect held. A relaxation stops, often at its first step in the second functional, once it is predicted to gain under 4 meV more in the first or 8 meV in the second, and that gain is counted. One that runs out of steps may have up to 50 meV left. The size correction (after Kumagai and Oba) uses a static permittivity of 38.", "Each charge's spin was chosen at a k-point that splits degenerate levels, and in PBEsol unless another came close there, so a higher one may be the true one. Only the nearest neighbours are listed, so longer bonds may be left out.", "In such a compound of Ta, HSE06's gap may be too wide as well as too narrow, and the levels' depths err with it.", "The remaining notes are on the crystal's structure and ground state.", "In a wide-gap oxide of Ti, V, Nb, Ta, Mo or W, the gap in r²SCAN is typically 0 to 15% below the measured edge of absorption, by our tests."], "structure": {"cell": {"a": 8.237}, "sites": [["Ba", "8c", 0.25, 0.25, 0.25], ["Sc", "4a", 0, 0, 0], ["Ta", "4b", 0.5, 0.5, 0.5], ["O", "24e", 0.2574, 0, 0]], "relaxed_in": "r²SCAN", "starting_structure": "a calculated one from the Materials Project"}, "values": {"host_band_gap_eV": 4.66, "stable_charges": [1, 0, -1], "transition_levels": [{"charges": "+1/0", "above_valence_band_eV": 1.42, "below_conduction_band_eV": 3.24}, {"charges": "0/-1", "above_valence_band_eV": 1.79, "below_conduction_band_eV": 2.87}]}, "ground_state": {"method": "r²SCAN", "program": "our DFT code", "energy_above_hull_meV_per_atom": 0, "magnetic_order": "none"}, "notes_on_the_results": {"notes": ["VASP then ran HSE06 on three of the defect's structures and on the perfect cell, with the atoms held. Those are the states that were stable in r²SCAN or might become so, and the hybrid hasn't tested any other charge. The valence-band top is the perfect cell's highest level, moved by r²SCAN's step from its k-point to the true top, and the gap of 4.7 eV is HSE06's by our DFT code. These values leave out spin–orbit coupling, which narrows the ground state's gap by 0.07 eV.", "As the Fermi level rises through the gap, the defect's charge goes from +1 to 0, then −1. (+1/0) lies 1.42 eV above the valence-band top and 3.24 eV below the conduction-band bottom. (0/−1) lies 1.79 eV above the valence-band top and 2.87 eV below the conduction-band bottom.", "Counting from the valence-band top, the study from r²SCAN's energies, in the same gap, has (+1/0) at 1.44 eV; (0/−1) at 1.83 eV.", "At a charge of −1, it has 1 Ta at 1.90 Å and 1 Sc at 2.11 Å, where O had 1 Ta at 2.00 Å and 1 Sc at 2.12 Å. At a charge of 0, with one unpaired electron and 70% of the atoms' spin on one N, it has 1 Ta at 2.05 Å, 1 Sc at 2.17 Å and 4 Ba at 2.94 Å, where O had 1 Ta at 2.00 Å, 1 Sc at 2.12 Å and 4 Ba at 2.91 Å. At a charge of +1, with two unpaired electrons and 71% of the atoms' spin on one N, it has 1 Ta at 2.16 Å, 1 Sc at 2.22 Å and 4 Ba at 2.97 Å, where O had 1 Ta at 2.00 Å, 1 Sc at 2.12 Å and 4 Ba at 2.91 Å."], "on_the_method": {"known_error": "Only two deep acceptors' levels were checked, which were 0.06 and 0.13 eV deeper than measured."}}, "run_times": {"this_property": ["Our DFT code, HSE06 single point (10 atoms, 4×4×4 k-mesh): 11 s on 16 vCPUs (AMD EPYC).", "Our DFT code, r²SCAN single point with band energies (10 atoms, 5×5×5 k-mesh, bands at 4 k-points): 7 s on 4 vCPUs (AMD EPYC).", "Our DFT code, r²SCAN DFPT Γ-point phonons, permittivity and Born charges with their ground state (10 atoms, 4×4×4 k-mesh, further k-points of its own for the field's response): 33 s on 4 vCPUs (AMD EPYC).", "pydefect, finite-size charge corrections, 11 runs: 2 to 4 s each on 4 vCPUs, summing to 33 s.", "Its runs, timed or not, include those on the perfect crystal, and the semilocal search for the defect's structures."]}}